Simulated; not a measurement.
{"formula": "RuMo2S4", "space_group": "P-1", "property": "refractive index and optical absorption", "method": {"name": "r²SCAN by independent particles, moved to HSE06's gap, without excitons, local fields, phonons or spin–orbit coupling", "program": "dft", "known_error": "In our tests on 54 crystals with direct gaps over 1.2 eV, it missed the refractive index measured below the gap by 3% on average, while Abbe numbers were about a quarter too high, and absorption near the edge was often only half the measured."}, "notes": ["The onsets share the error of HSE06's gap. In our tests on 13 compounds of Ru, Rh or Os without moments, to which it gave under 2.3 eV, HSE06's gap was always wider than the measured one, by 0.35 eV on average."], "values": {"refractive_index_at_long_wavelengths": 3.8, "electronic_permittivity": 14.4, "refractive_index_at_589_nm": 4.55, "refractive_index_at_589_nm_by_polarisation": {"nearly perpendicular to the ab plane": 3.77, "at 35° from a": 4.84, "at 40° from b": 4.97}, "birefringence_at_long_wavelengths": 0.262, "birefringence_at_589_nm": 1.197, "abbe_number": null, "onset_of_direct_absorption_at_1_per_μm_eV": 1.08, "onset_above_band_gap_eV": 0.01, "onset_of_direct_absorption_at_10_per_μm_eV": 1.61, "direct_absorption_at_589_nm_per_μm": 30, "efficiency_of_an_ideal_solar_cell_0.5_μm_thick_by_direct_absorption_percent": 31.8}, "structure": {"cell": {"a": 6.477, "b": 6.471, "c": 6.571, "alpha": 94.48, "beta": 91.82, "gamma": 93.96}, "sites": [["Ru", "2i", 0.0918, 0.4474, 0.2662], ["Mo", "2i", 0.0442, 0.2298, 0.9043], ["Mo", "2i", 0.2697, 0.5887, 0.9448], ["S", "2i", 0.1222, 0.8674, 0.7773], ["S", "2i", 0.2101, 0.3819, 0.6205], ["S", "2i", 0.2814, 0.7726, 0.279], ["S", "2i", 0.3661, 0.276, 0.1142]], "relaxed_in": "r²SCAN", "starting_structure": "a guess, made by putting other elements into another crystal's structure, and relaxing or resizing it with learned potentials"}, "ground_state": {"method": "r²SCAN", "program": "dft", "energy_above_hull_meV_per_atom": 5, "magnetic_order": "none"}, "notes_on_the_results": {"notes": ["Every transition is moved up by 0.39 eV, which makes the least direct gap 1.07 eV, as in HSE06. That is also its band gap.", "The transition across r²SCAN's least direct gap, at Γ, is allowed: its Kane energy 2|p|²/m is 1.24 eV, as a mean over polarisations.", "Some polarisation reaches 1 per μm at 1.07 eV, and at 1.51 eV all of them do, a spread of 0.43 eV. The first polarisation lies at 19° from c and the last at 23° from b, 85° apart.", "Up to 8 eV, the mean ε₂, smoothed by 0.1 eV, has peaks of 13 at 2.6 eV and 14 at 3.4 eV.", "Light of 589 nm lies above the direct gap, so the index there is the real part of a complex one, which we haven't tested and which can change fast with the wavelength. The mean index doesn't rise from 656 nm to 486, where it is 4.39 and 3.95, so it has no Abbe number.", "Sunlight (AM1.5G) offers 44.8 mA/cm² above the band gap of 1.07 eV, of which a film 500 nm thick on a mirror, with no reflection at its front, absorbs 44.3. With only the radiative loss of a perfect absorber with that gap, a film's efficiency would be 31.8%.", "The remaining notes are on the crystal's structure and ground state.", "At its size, the gap in r²SCAN is typically 20 to 40% too narrow, by our tests, and can be under half the real one."]}, "run_times": {"this_property": ["HSE06 single point with band energies (14 atoms, 54 k-points, bands at 6 k-points): 27 s on 16 vCPUs (AMD EPYC).", "HSE06 single point (14 atoms, 54 k-points): 23 s on 16 vCPUs (AMD EPYC).", "r²SCAN single point with independent-particle optics (14 atoms, 126 k-points, 152 bands, k·p interpolation between the k-points): 41 s on 16 vCPUs (AMD EPYC).", "r²SCAN single point with independent-particle optics (14 atoms, 126 k-points, 1 k-point for the optics, 50 empty bands): 28 s on 16 vCPUs (AMD EPYC).", "Together these used 32 vCPU-minutes."]}}